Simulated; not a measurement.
{"formula": "Sr2Pd3AsP2", "space_group": "Immm", "property": "relaxed structure and formation energy", "method": {"name": "r²SCAN", "program": "dft", "known_error": "On compounds other than oxides and halides in our tests, it missed measured formation enthalpies by 0.06 eV per atom and volumes by 1.6% on average. Its competing phases and elements may have used any of our builds. Put on one zero, their energies agreed within 0.13 meV per atom in nine of ten, but about one magnetic run in fifty ended in another state."}, "notes": ["A learned potential took the relaxation's first steps, and DFT finished it. No distortion of lower symmetry was looked for, except any that an order of spins or orbitals brings, so the crystal may be unstable against one.", "The hull is built from a list of measured and predicted phases of these elements, in the same method. Most of those were relaxed by a learned potential and then loosely by DFT, which in a few left the potential's cell as it was.", "In our tests the cohesive energies of 22 transition metals missed by 0.4 eV per atom on average, and a compound carries its elements' errors in proportion.", "The states at the Fermi level are averaged over about 0.1 eV.", "A label such as Sr1 counts that element's sites, in the structure's order.", "Our list of phases has no other structure of this formula, so none was compared."], "structure": {"cell": {"a": 4.238, "b": 4.283, "c": 34.831}, "sites": [["Sr", "4i", 0, 0, 0.1792], ["Sr", "4j", 0.5, 0, 0.0746], ["Pd", "2a", 0, 0, 0], ["Pd", "2c", 0.5, 0.5, 0], ["Pd", "4j", 0.5, 0, 0.251], ["Pd", "4j", 0.5, 0, 0.3856], ["As", "4j", 0.5, 0, 0.4577], ["P", "4i", 0, 0, 0.2877], ["P", "4i", 0, 0, 0.3525]], "relaxed_in": "r²SCAN", "before_relaxation": {"source": "a calculated one, made by putting other elements into a structure from the Materials Project or the Crystallography Open Database and relaxing it with the learned potential PET-OMat", "space_group": "Immm", "cell": {"a": 4.254, "b": 4.315, "c": 35.061}, "sites": [["Sr", "4i", 0, 0, 0.1795], ["Sr", "4j", 0.5, 0, 0.0752], ["Pd", "2a", 0, 0, 0], ["Pd", "2c", 0.5, 0.5, 0], ["Pd", "4j", 0.5, 0, 0.2513], ["Pd", "4j", 0.5, 0, 0.3857], ["As", "4j", 0.5, 0, 0.4576], ["P", "4i", 0, 0, 0.2874], ["P", "4i", 0, 0, 0.3524]]}}, "values": {"formation_energy_eV_per_atom": -0.985, "energy_above_hull_meV_per_atom": 2, "cohesive_energy_eV_per_atom": 4.18, "band_gap_eV": 0.0, "states_at_fermi_level_per_eV_per_atom": 0.3, "unenhanced_sommerfeld_coefficient_mJ_per_K2_per_mol_of_atoms": 0.72, "density_g_per_cm3": 6.63, "volume_Å3_per_atom": 19.76, "magnetic_order": "none", "dimensions_of_bonding": 3, "is_polar": false, "nearest_neighbours_Å": {"P–P": 2.26, "Pd–P": 2.41, "Pd–As": 2.51, "Sr–Pd": 3.11, "Sr–As": 3.22}, "neighbours": {"Sr1": "6 Pd (2 at 3.11, 2 at 3.24 and 2 at 3.28 Å) and 8 P (4 at 3.21 and 4 at 3.23 Å) [1 more P at 3.78 Å]", "Sr2": "4 As at 3.22 Å, 8 Pd (4 at 3.32, 2 at 3.35 and 2 at 3.37 Å) and 2 P at 3.32 Å [SrAs₄P₂ trigonal prism]", "Pd1": "4 As at 2.60 Å, 4 Pd at 3.01 Å and 4 Sr at 3.35 Å", "Pd2": "4 As at 2.58 Å and 4 Pd at 3.01 Å", "Pd3": "4 P (2 at 2.47 and 2 at 2.53 Å), 4 Pd at 3.01 Å and 4 Sr (2 at 3.24 and 2 at 3.28 Å) [PdP₄ tetrahedron, angles 106 to 118°]", "Pd4": "2 P at 2.41 Å, 1 As at 2.51 Å and 2 Sr at 3.11 Å [PdP₂As trigonal plane]", "As": "5 Pd (1 at 2.51, 2 at 2.58 and 2 at 2.60 Å) and 4 Sr at 3.22 Å", "P1": "1 P at 2.26 Å, 4 Pd (2 at 2.47 and 2 at 2.53 Å) and 4 Sr at 3.23 Å", "P2": "1 P at 2.26 Å, 2 Pd at 2.41 Å and 6 Sr (4 at 3.21 and 2 at 3.32 Å)"}, "lowest_mixture_of_other_formulas": [{"formula": "Sr2Pd3P3", "space_group": "Immm", "share_of_atoms": 0.667, "formation_energy_eV_per_atom": -1.006, "structure_is_from": "the Materials Project"}, {"formula": "Sr2Pd3As3", "space_group": "Immm", "share_of_atoms": 0.333, "formation_energy_eV_per_atom": -0.951, "structure_is_by_analogy": true}], "energy_above_that_mixture_meV_per_atom": 2}, "notes_on_the_results": {"notes": ["Through its 8 P, Sr1 shares faces with 4 Sr, edges with 6 Sr and 6 Pd, and corners with 4 Sr and 12 Pd. Through its 4 As and 2 P, Sr2 shares faces with 2 Sr, edges with 4 Sr and 8 Pd, and corners with 8 Sr (Sr–P/As–Sr 134 to 139°) and 8 Pd. Through their 4 As, Pd1 and Pd2 each share edges with 4 Sr and 6 Pd, and corners with 8 Sr and 4 Pd (Pd–As–Pd 125°). Through its 4 P, Pd3 shares edges with 4 Sr and 4 Pd, and corners with 8 Sr and 4 Pd (Pd–P–Pd 116 to 118°). Through its 1 As and 2 P, Pd4 shares edges with 6 Sr, and corners with 4 Sr and 6 Pd (Pd–P/As–Pd 123 to 125°).", "The formation energy is relative to fcc Sr (ferromagnetic in r²SCAN, unlike the real metal; the moments lower that metal by about 8 meV per Sr atom), fcc Pd (ferromagnetic in r²SCAN, unlike the real metal; the moments lower that metal by about 10 meV per Pd atom), black As (not its usual form) and black P (measured enthalpies usually start from red P or else from white P, which lies higher).", "No lower state came from starting with parallel spins."]}, "run_times": {"relaxation_and_ground_state": ["The learned potential PET-MAD, first guess at the structure, which DFT may not use (16 atoms): 12 s on 4 vCPUs (AMD EPYC).", "r²SCAN single point, 2 runs (16 atoms): 20 s (144 k-points, light settings) and 26 s (49 k-points, spin-polarised) on 4 vCPUs (AMD EPYC).", "r²SCAN single point, 3 runs (16 atoms): from 12 s (144 k-points, spin-polarised, light settings) to 14 s (256 k-points) on 16 vCPUs (AMD EPYC), summing to 39 s.", "r²SCAN relaxation, 2 runs (16 atoms, 5 steps): 20 s (144 k-points) and 22 s (256 k-points) on 16 vCPUs (AMD EPYC).", "r²SCAN single point with band energies (16 atoms, 160 k-points, bands at 146 k-points): 22 s on 16 vCPUs (AMD EPYC).", "Together these used 31 vCPU-minutes."]}}